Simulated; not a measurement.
{"formula": "Sr2AlSi3", "space_group": "Imm2", "property": "optical response and colour of a metal", "method": {"name": "r²SCAN", "program": "dft", "known_error": "In our tests on 21 metals, its reflectance near 633 nm missed the measured one by 4 percentage points in the median, but by 19 to 28 in copper, TiN and AuAl₂, and in an earlier test by 38 in VN."}, "notes": ["The spectrum is that of independent particles, without local fields or spin–orbit coupling. The free electrons' damping isn't calculated, but taken as 0.1 eV. The transitions between bands are smeared by 0.1 eV, and their lifetimes, which would smooth peaks and dips, are left out.", "A reflectance is a flat surface's at normal incidence, and the colour is that of its mirror reflection in daylight. They and ε are means over polarisations. The film is free-standing and has that mean ε, and the sunlight is AM1.5G. The sphere is far smaller than the wavelength, and a value for a range is a mean over photon energy. The dip is the lowest clear local minimum from 390 to 750 nm, and its place is only rough.", "The lowest plasmon is taken as the first energy at which ε₁ rises through zero with an ε₂ under 2, or under 5 if that zero is sharp. The strongest peak of energy loss can lie far higher. Over 8 eV ε₁ often grazes zero, so the plasmon can be many eV wide, and another zero could have counted. Its energy hasn't been tested against measurement."], "structure": {"cell": {"a": 4.393, "b": 4.449, "c": 14.395}, "sites": [["Sr", "2a", 0, 0, 0], ["Sr", "2b", 0, 0.5, 0.2587], ["Al", "2a", 0, 0, 0.5878], ["Si", "2a", 0, 0, 0.4177], ["Si", "2b", 0, 0.5, 0.6734], ["Si", "2b", 0, 0.5, 0.8366]], "relaxed_in": "r²SCAN", "starting_structure": "a calculated one from the Alexandria database"}, "values": {"unscreened_plasma_energy_of_free_electrons_eV": 3.9, "least_unscreened_plasma_energy_over_polarisations_eV": 3.14, "polarisation_of_plasmon_and_onset": "along a", "lowest_plasmon_eV": 13.38, "interband_onset_eV": null, "reflectance_percent": {"450 nm": 36, "550 nm": 39, "633 nm": 42, "650 nm": 44}, "permittivity_at_633_nm": {"ε1": 0.9, "ε2": 10}, "dip_in_reflectance": {"wavelength_nm": 420, "reflectance_percent": 36}, "interband_ε2": {"0.5 eV": 27, "0.75 eV": 22, "1 eV": 24, "1.25 eV": 20, "1.5 eV": 15, "2 eV": 9.9, "3 eV": 10, "5 eV": 7.1}, "colour_CIELAB": {"L*": 69, "a*": 1, "b*": 4, "C*": 4}, "sunlight_absorbed_by_an_opaque_piece_percent": 50, "daylight_through_a_10_nm_film_percent": 42, "width_of_hyperbolic_range_eV": 0.0, "absorption_of_a_small_sphere_in_water_um2_per_um3": {"400 to 700 nm": 18, "700 to 1350 nm": 8.1}, "mean_interband_ε2_from_800_to_2500_nm": 21}, "ground_state": {"method": "r²SCAN", "program": "dft", "energy_above_hull_meV_per_atom": 30, "magnetic_order": "none"}, "notes_on_the_results": {"notes": ["The free electrons' plasma energy is 3.90 eV (4.9 along a, 3.4 along b and 3.1 along c). The plasmon is given for light polarised along a, where the crystal conducts best. That polarisation's ε₁ first rises through zero at 2.47 eV, but with an ε₂ of 6.0 that is too damped to count as a plasmon. The lowest zero that is sharp, or has little loss, is the plasmon at 13.38 eV.", "Up to 8 eV, the mean ε₂ of the transitions between bands has a local peak of 15 at 3.5 eV. For light polarised along a, the ε₂ of the transitions between bands is already over 1 at 0.3 eV, the lowest energy that is looked at, so no onset is given. A clear window, in which it stays under 1 just above the plasmon, is looked for only where the plasmon lies under 5 eV.", "At 633 nm, by axis, ε is −4.3 + 9.0i along a, 3.3 + 6.6i along b and 3.7 + 15i along c. Depending on the polarisation, it reflects 53% along a, 29% along b and 46% along c, a contrast of 24 points.", "The absorption of a small sphere of it in water has no strong, clear peak between 0.5 and 5 eV, but rises to 74 μm² per μm³ by 5 eV. The sphere's plasmon needs ε₁ near −3.5 and a small ε₂.", "From 0.55 eV to 2.47 eV, ε₁ is negative for one polarisation and positive for another, and that is the widest of several such stretches. But to count as hyperbolic it has to be larger in size than ε₂ in both, and no such range is 0.05 eV wide. Within that stretch it comes nearest at 0.67 eV, where ε is −39 + 46i along a, −18 + 20i along b and 14 + 15i along c."]}, "run_times": {"this_property": ["r²SCAN single point with independent-particle optics (6 atoms, 392 k-points, 196-point k-mesh for the optics, 68 bands, k·p interpolation between the k-points): 50 s on 4 vCPUs (AMD EPYC)."]}}